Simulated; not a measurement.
{"formula": "Na2LuMoO4(PO4)", "space_group": "Ibca", "property": "lattice thermal conductivity", "of": {"temperature_K": 300}, "method": {"name": "the phonons' Boltzmann equation by relaxation times, with three-phonon and isotope scattering, and wave-like tunnelling between branches, on forces from r²SCAN", "program": "The DFT code and phono3py 4.13, with our own scripts for the force constants", "known_error": "In our tests near 300 K, some in PBEsol, crystals that were too anharmonic for this method or had imaginary modes came out at 0.3 to 4 times the measured value."}, "notes": ["The crystal is taken as perfectly ordered, and any mixing of its elements on one kind of site, as in a solid solution, would usually lower the conductivity, and greatly if their masses differ widely.", "An element's sites are numbered in the order in which the structure lists them.", "Wavevectors q are in the reciprocal axes of the conventional cell.", "The remaining notes are on the crystal's structure and ground state.", "In a wide-gap oxide of Ti, V, Nb, Ta, Mo or W, the gap in r²SCAN is typically 0 to 15% below the measured edge of absorption, by our tests."], "caution": "Some of these results are doubtful; see the notes after them.", "values": {"conductivity_W_per_m_K": null}, "structure": {"cell": {"a": 6.772, "b": 11.962, "c": 17.936}, "sites": [["Na", "16f", 0.0077, 0.0588, 0.1536], ["Lu", "8d", 0.25, 0.3207, 0], ["Mo", "8e", 0, 0.25, 0.3239], ["P", "8d", 0.25, 0.0676, 0], ["O", "16f", 0.0387, 0.1296, 0.7701], ["O", "16f", 0.0728, 0.1482, 0.0069], ["O", "16f", 0.214, 0.2278, 0.3802], ["O", "16f", 0.2402, 0.009, 0.5684]], "relaxed_in": "r²SCAN", "starting_structure": "a calculated one from the Materials Project"}, "ground_state": {"method": "r²SCAN", "program": "dft", "energy_above_hull_meV_per_atom": 19, "magnetic_order": "none"}, "notes_on_the_results": {"notes": ["The conductivity isn't settled, since the fitted force constants give imaginary phonons, among them one of 9i cm⁻¹ at the zone-boundary point q = (0, 0, 1) (in the Brillouin zone of Ibca), with 43% of its kinetic energy on Mo, 37% on O (24% on O1) and 11% on Lu, which may be the fit's error or a real instability.", "With the imaginary modes simply left out, phono3py gives 0.77 W/(m K) at 300 K, as a mean over directions, with principal values from 0.73 to 0.80. That is by relaxation times and tunnelling, and without four-phonon scattering. It may be far off, and counts as no value. In our test in DFT, five real crystals with modes of up to 110i cm⁻¹ came out at 0.3 to 1.9 times their measured conductivities.", "In its harmonic spectrum, by frozen waves, a mode at Γ or on the zone's boundary is too soft, beside the calculation's noise, to be sure of its frequency or that it's real."]}, "run_times": {"this_property": ["Drawing of randomly displaced supercells: 4 s on 4 vCPUs (AMD EPYC).", "r²SCAN single point, 40 runs: from 14 s (156 atoms, 1 k-point) to 3.4 min (260 atoms, 4 k-points) on 16 vCPUs, summing to 42 min.", "r²SCAN DFPT permittivity and Born charges with their ground state (52 atoms, 16 k-points, further k-points of its own for the field's response): 52 s on 16 vCPUs (Intel Xeon).", "phono3py, harmonic phonons, after a fit of force constants to given forces (52 atoms, 90 q-points): 3.9 min on 16 vCPUs (Intel Xeon).", "phono3py, phonon Boltzmann transport by relaxation times with three-phonon scattering, after a fit of force constants to given forces (52 atoms, 90 q-points): 9.3 min on 16 vCPUs (AMD EPYC).", "Together these used 15 vCPU-hours."]}}